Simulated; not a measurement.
{"formula": "MgRhPuO6", "space_group": "P-31c", "property": "Bader charges", "method": {"name": "r²SCAN+U (U = 1 eV on Pu), with Bader's analysis of the density", "program": "our DFT code", "known_error": "In our tests on over 100 crystals, our DFT code's and VASP's mean charges of an element differed by 0.01 e in the median, and by about 0.3 e at most, in perchlorates, where our DFT code's match a calculation with all the electrons."}, "notes": ["A Bader charge is not an oxidation state: in a salt it's usually smaller, and in an alloy it also counts how the atoms share the space.", "Our own script averages the atoms' charges, and gives any maximum of the density on a bond between two like atoms of a non-metal or metalloid to those atoms.", "The values leave out spin–orbit coupling.", "The remaining notes are on the crystal's structure and ground state.", "r²SCAN+U can choose the wrong magnetic order, or give one to a crystal that really has none."], "caution": "The crystal's structure or ground state is in some doubt; see the notes after the results.", "structure": {"cell": {"a": 5.102, "c": 9.277}, "sites": [["Mg", "2b", 0, 0, 0], ["Rh", "2c", "1/3", "2/3", 0.25], ["Pu", "2d", "2/3", "1/3", 0.25], ["O", "12i", 0.0038, 0.3403, 0.1303]], "relaxed_in": "r²SCAN+U (U = 1 eV on Pu)", "starting_structure": "a calculated one from the Alexandria database"}, "values": {"mean_charges_e": {"Mg": 1.78, "Rh": 1.48, "Pu": 2.68, "O": -0.99}, "mean_basin_volumes_Å3": {"Mg": 4.8, "Rh": 11.1, "Pu": 13.1, "O": 12.6}}, "ground_state": {"method": "r²SCAN+U", "program": "our DFT code", "energy_above_hull_meV_per_atom": 137, "magnetic_order": "antiferromagnetic", "kind_of_order_is_decided_in_this_method": false}, "notes_on_the_results": {"notes": ["The remaining notes are on the crystal's structure and ground state.", "The ground state's moments on plutonium are the spins alone, without the orbital moments that spin–orbit coupling brings. The real moments on plutonium, and their order, may be quite different, or they may vanish.", "The magnetic order is undecided, since the lowest states are too close to rank with confidence."]}, "run_times": {"this_property": ["Our DFT code, r²SCAN+U single point with Bader charges (18 atoms, 256 k-points, spin-polarised): 19 s on 16 vCPUs (AMD EPYC)."]}}